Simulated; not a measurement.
{"material": "amorphous Hf₀.₇B₀.₃O₁.₈₅ on GaP", "family": "amorphous insulators on silicon, germanium and other cubic channels", "design": {"channel": "GaP", "host": "Hf", "guest": "B", "share": 0.3, "nitrogen": 0}, "what": "one periodic stack of amorphous Hf₀.₇B₀.₃O₁.₈₅ and GaP(001), with two interfaces", "formula": "Ga48Hf28B12O86P40", "method": "A stack is periodic, with two abrupt interfaces on GaP(001), and has no native oxide, interlayer, hydrogen or fixed charge. Both of the channel's faces end in Ga. The insulator has just enough extra anions to take the electrons of the faces' cut bonds. The insulator was melted and quenched between the faces by the learned potential PET-MAD, with every mass set to 25 u, under restraints that keep the channel whole, its back bonds free of anions, the anions apart and the film unpolarised. Then r²SCAN relaxed it for up to about eight steps at one k-point, with the channel's inner planes held, and lined up the two sides by the potentials at their atoms. The insulator's edges are medians over 6 cells of the glass alone, which PET-MAD quenched and r²SCAN relaxed. They are from PBE0 with 1/ε∞ of exact exchange, in one snapshot of PET-MAD's zero-point and 300 K vibrations. The channel's edges are HSE06's at r²SCAN's lattice, with the valence edge raised as spin–orbit coupling raises r²SCAN's. The code is our DFT code, but for the channel's lattice and spin–orbit shift and the glass's ε∞, which are VASP's.", "check_against_measurements": {"summary": "This method failed its check, against internal photoemission from one group on 12 channels and photoemission from seven groups on silicon. Between channels, a change in the insulator's conduction edge over the channel's valence edge was 0.68 eV off (root mean square), where 0.5 was allowed and predicting no change gives 0.70. A change of insulator was 0.69 eV off for electrons, against 0.64, and 0.87 for holes, against 0.92. Without silica, both were about twice as far off as predicting no change. Against internal photoemission, the conduction edges of insulators other than silica lay 0.5 eV too low on silicon, on average, and 0.5 eV too high on germanium. Barriers for holes were 0.7 eV too high on average, and Al₂O₃'s and HfO₂'s on silicon 0.9 to 2.3 eV too high. Nine of the alloy channels weren't compared, SiGe among them. The channel's gap, which the barrier for electrons subtracts, is unchecked, as are the density, the permittivity and the bonds.", "properties": {}}, "caveats": ["The potential feels no long-range field, and it sets where the ions near the interface end up, and so the interface's dipole. Melting eight pairs again in r²SCAN moved their mean barriers by up to 0.7 eV, and the standard errors leave that out.", "A stack has a gap if r²SCAN gives it over 0.3 eV at its one k-point. The others are averaged in, and the mean is unsound if they are the majority.", "By our own rule, a cell is partly crystallised if its cations' strongest Bragg peak is over half a perfect crystal's. Glassy ones have 0.15 to 0.4 of it, and some lie between.", "The hybrid's gaps of these glasses can miss those of real films by about 2 eV either way. Silica's is 9.9 eV against a measured 8.9 (Afanas'ev and Stesmans, 2000)."], "this_stack": {"electron_barrier_ev": 1.923, "hole_barrier_ev": 2.653, "r2scan_gap_at_one_k_point_ev": 2.114}, "mean_of_all_stacks": {"electron_barrier_ev": 1.856, "hole_barrier_ev": 2.72, "percent_with_a_gap": 100.0}, "partly_crystallised": false, "strongest_bragg_peak_of_the_cations": 0.331, "mean_atom_of_the_channel_faces": {"bonds_to_insulator_anions": 2.062, "bonds_to_insulator_cations": 0.0, "bonds_along_the_face": 0.0, "share_with_under_four_bonds": 0.0}, "largest_force_left_ev_angstrom": 0.085, "quench_ps": 13.8, "structure_from_learned_potential": {"lattice_angstrom": [[10.9, 0.0, 0.0], [0.0, 10.9, 0.0], [0.0, 0.0, 29.817]], "sites_fractional": [["Ga", 0.9954, 0.009, 0.4516], ["Ga", 0.234, 0.2105, 0.458], ["Ga", 0.0317, 0.4952, 0.4591], ["Ga", 0.2337, 0.7229, 0.4478], ["Ga", 0.5478, 0.9901, 0.4659], ["Ga", 0.8067, 0.2924, 0.4765], ["Ga", 0.5139, 0.499, 0.4657], ["Ga", 0.7393, 0.7051, 0.4561], ["P", 0.1428, 0.3662, 0.411], ["P", 0.3915, 0.1089, 0.4193], ["P", 0.1166, 0.8695, 0.4107], ["P", 0.3844, 0.6153, 0.412], ["P", 0.631, 0.3675, 0.4182], ["P", 0.8711, 0.1405, 0.4114], ["P", 0.6388, 0.8612, 0.4133], ["P", 0.8847, 0.6041, 0.4115], ["Ga", 0.0026, 0.2532, 0.3656], ["Ga", 0.2541, 0.9984, 0.3679], ["Ga", 0.9932, 0.7439, 0.3651], ["Ga", 0.2558, 0.4985, 0.365], ["Ga", 0.5029, 0.2507, 0.3701], ["Ga", 0.7531, 0.0037, 0.367], ["Ga", 0.5007, 0.7494, 0.3665], ["Ga", 0.7441, 0.4896, 0.3672], ["P", 0.125, 0.125, 0.3199], ["P", 0.375, 0.375, 0.3199], ["P", 0.125, 0.625, 0.3199], ["P", 0.375, 0.875, 0.3199], ["P", 0.625, 0.125, 0.3199], ["P", 0.875, 0.375, 0.3199], ["P", 0.625, 0.625, 0.3199], ["P", 0.875, 0.875, 0.3199], ["Ga", 0.0, 0.0, 0.2742], ["Ga", 0.25, 0.25, 0.2742], ["Ga", 0.0, 0.5, 0.2742], ["Ga", 0.25, 0.75, 0.2742], ["Ga", 0.5, 0.0, 0.2742], ["Ga", 0.75, 0.25, 0.2742], ["Ga", 0.5, 0.5, 0.2742], ["Ga", 0.75, 0.75, 0.2742], ["P", 0.125, 0.375, 0.2285], ["P", 0.375, 0.125, 0.2285], ["P", 0.125, 0.875, 0.2285], ["P", 0.375, 0.625, 0.2285], ["P", 0.625, 0.375, 0.2285], ["P", 0.875, 0.125, 0.2285], ["P", 0.625, 0.875, 0.2285], ["P", 0.875, 0.625, 0.2285], ["Ga", 0.0, 0.25, 0.1828], ["Ga", 0.25, 0.0, 0.1828], ["Ga", 0.0, 0.75, 0.1828], ["Ga", 0.25, 0.5, 0.1828], ["Ga", 0.5, 0.25, 0.1828], ["Ga", 0.75, 0.0, 0.1828], ["Ga", 0.5, 0.75, 0.1828], ["Ga", 0.75, 0.5, 0.1828], ["P", 0.125, 0.125, 0.1371], ["P", 0.375, 0.375, 0.1371], ["P", 0.125, 0.625, 0.1371], ["P", 0.375, 0.875, 0.1371], ["P", 0.625, 0.125, 0.1371], ["P", 0.875, 0.375, 0.1371], ["P", 0.625, 0.625, 0.1371], ["P", 0.875, 0.875, 0.1371], ["Ga", 0.0063, 0.9966, 0.0881], ["Ga", 0.2486, 0.2505, 0.0907], ["Ga", 0.9991, 0.5008, 0.0921], ["Ga", 0.2472, 0.7544, 0.0914], ["Ga", 0.5053, 0.9947, 0.0921], ["Ga", 0.7591, 0.2414, 0.0916], ["Ga", 0.5011, 0.498, 0.0927], ["Ga", 0.756, 0.7421, 0.0906], ["P", 0.1157, 0.375, 0.0467], ["P", 0.3857, 0.1283, 0.0477], ["P", 0.1419, 0.8813, 0.0381], ["P", 0.3679, 0.6198, 0.0495], ["P", 0.6358, 0.3756, 0.0495], ["P", 0.8782, 0.1155, 0.0411], ["P", 0.6253, 0.8592, 0.0463], ["P", 0.8822, 0.6204, 0.0408], ["Ga", 0.9928, 0.2577, 0.9962], ["Ga", 0.3065, 0.9919, 0.9941], ["Ga", 0.0275, 0.7342, 0.9976], ["Ga", 0.2412, 0.5003, 0.0035], ["Ga", 0.537, 0.2324, 0.0055], ["Ga", 0.7389, 0.9891, 0.9998], ["Ga", 0.4795, 0.7477, 0.0036], ["Ga", 0.7663, 0.4745, 0.9985], ["O", 0.1, 0.8011, 0.7514], ["O", 0.4566, 0.8791, 0.6391], ["O", 0.8908, 0.3715, 0.7485], ["O", 0.4481, 0.9404, 0.7478], ["Hf", 0.1775, 0.7512, 0.6945], ["Hf", 0.5781, 0.5679, 0.6558], ["O", 0.5116, 0.9262, 0.8819], ["O", 0.4218, 0.196, 0.8776], ["Hf", 0.7883, 0.3787, 0.6341], ["O", 0.3961, 0.7889, 0.8273], ["O", 0.2359, 0.2635, 0.5172], ["Hf", 0.7367, 0.5477, 0.5444], ["O", 0.0077, 0.3896, 0.8281], ["Hf", 0.5136, 0.2448, 0.8223], ["O", 0.774, 0.7053, 0.589], ["O", 0.3429, 0.2855, 0.713], ["Hf", 0.2645, 0.2622, 0.9227], ["B", 0.7999, 0.0545, 0.5051], ["Hf", 0.3098, 0.3895, 0.5591], ["Hf", 0.3392, 0.1003, 0.732], ["O", 0.9899, 0.0113, 0.6934], ["O", 0.6815, 0.4889, 0.9444], ["O", 0.6078, 0.4041, 0.8675], ["O", 0.4083, 0.8707, 0.9682], ["O", 0.0204, 0.6528, 0.5714], ["O", 0.7737, 0.5672, 0.6695], ["O", 0.4465, 0.4768, 0.6878], ["O", 0.8881, 0.7438, 0.7066], ["Hf", 0.4872, 0.4743, 0.9221], ["B", 0.0824, 0.8439, 0.6059], ["O", 0.7996, 0.9538, 0.5806], ["O", 0.9667, 0.8508, 0.6247], ["O", 0.7556, 0.9452, 0.6738], ["O", 0.8131, 0.7692, 0.889], ["O", 0.1337, 0.1409, 0.7348], ["O", 0.415, 0.458, 0.5128], ["O", 0.0221, 0.1116, 0.5881], ["Hf", 0.798, 0.1222, 0.8285], ["O", 0.0039, 0.6112, 0.7695], ["O", 0.72, 0.3939, 0.5126], ["O", 0.6734, 0.1622, 0.8866], ["O", 0.1283, 0.2889, 0.8778], ["O", 0.1276, 0.2202, 0.9635], ["O", 0.6737, 0.8886, 0.7517], ["Hf", 0.0473, 0.2226, 0.5365], ["O", 0.8529, 0.3398, 0.9713], ["Hf", 0.9257, 0.5541, 0.7117], ["B", 0.1062, 0.036, 0.7085], ["B", 0.1663, 0.642, 0.9223], ["O", 0.1912, 0.3886, 0.7746], ["O", 0.9576, 0.7861, 0.9466], ["O", 0.6212, 0.6168, 0.4903], ["O", 0.1383, 0.6183, 0.4877], ["O", 0.797, 0.2011, 0.6297], ["Hf", 0.4752, 0.2898, 0.6662], ["O", 0.2869, 0.5939, 0.809], ["O", 0.144, 0.6192, 0.9695], ["O", 0.8788, 0.9505, 0.4971], ["Hf", 0.191, 0.699, 0.5501], ["Hf", 0.1818, 0.4634, 0.8439], ["O", 0.0675, 0.6095, 0.6712], ["O", 0.9556, 0.4112, 0.6636], ["O", 0.997, 0.1757, 0.8251], ["O", 0.3428, 0.0976, 0.9457], ["Hf", 0.0464, 0.501, 0.6096], ["O", 0.6052, 0.0894, 0.8075], ["O", 0.1821, 0.7967, 0.626], ["Hf", 0.5214, 0.0831, 0.9169], ["Hf", 0.8889, 0.0496, 0.6266], ["B", 0.3874, 0.8467, 0.5264], ["Hf", 0.347, 0.476, 0.7459], ["O", 0.7765, 0.9136, 0.9472], ["O", 0.6399, 0.3639, 0.6744], ["O", 0.1025, 0.1113, 0.4824], ["O", 0.0878, 0.8657, 0.5595], ["O", 0.6213, 0.7431, 0.6787], ["O", 0.4754, 0.6407, 0.777], ["O", 0.3358, 0.406, 0.9649], ["Hf", 0.5618, 0.9065, 0.8055], ["O", 0.1179, 0.3511, 0.5809], ["O", 0.7421, 0.501, 0.7802], ["O", 0.5477, 0.2934, 0.9464], ["O", 0.9686, 0.365, 0.4937], ["O", 0.7391, 0.289, 0.8013], ["O", 0.4654, 0.6663, 0.6179], ["Hf", 0.8948, 0.8174, 0.5524], ["O", 0.3672, 0.7999, 0.5696], ["O", 0.4766, 0.9218, 0.5155], ["O", 0.9171, 0.8092, 0.7912], ["O", 0.6438, 0.4862, 0.5992], ["B", 0.3796, 0.6795, 0.8048], ["O", 0.1136, 0.5688, 0.8917], ["Hf", 0.7352, 0.3235, 0.9135], ["O", 0.8796, 0.4602, 0.5815], ["B", 0.7884, 0.3849, 0.7776], ["O", 0.6637, 0.7425, 0.8301], ["O", 0.2934, 0.7995, 0.5], ["O", 0.6099, 0.089, 0.9795], ["B", 0.7511, 0.8135, 0.8531], ["O", 0.6808, 0.0632, 0.4937], ["O", 0.4895, 0.1072, 0.6869], ["B", 0.4352, 0.7843, 0.6108], ["Hf", 0.0418, 0.2775, 0.771], ["O", 0.4824, 0.6474, 0.9526], ["O", 0.4056, 0.3101, 0.6064], ["O", 0.3757, 0.1649, 0.7907], ["B", 0.0072, 0.7374, 0.7728], ["O", 0.2482, 0.731, 0.9111], ["O", 0.4905, 0.608, 0.8726], ["O", 0.8361, 0.6924, 0.5076], ["O", 0.2346, 0.5499, 0.5848], ["B", 0.8505, 0.8257, 0.9287], ["Hf", 0.5631, 0.9249, 0.6927], ["Hf", 0.7896, 0.7658, 0.6515], ["O", 0.8892, 0.2676, 0.8819], ["B", 0.004, 0.2808, 0.8571], ["O", 0.3307, 0.4159, 0.8815], ["Hf", 0.421, 0.7668, 0.9001], ["Hf", 0.5963, 0.5518, 0.8181], ["O", 0.2105, 0.9671, 0.701], ["Hf", 0.8561, 0.9162, 0.7408], ["O", 0.2886, 0.6338, 0.7173], ["O", 0.8612, 0.1626, 0.5169], ["O", 0.485, 0.4103, 0.7894], ["O", 0.8552, 0.0789, 0.7684], ["O", 0.7484, 0.9363, 0.8415]]}, "structure_after_r2scan": {"lattice_angstrom": [[10.9, 0.0, 0.0], [0.0, 10.9, 0.0], [0.0, 0.0, 29.817]], "sites_fractional": [["Ga", 0.9889, 0.0173, 0.4508], ["Ga", 0.226, 0.219, 0.4583], ["Ga", 0.0234, 0.5052, 0.4585], ["Ga", 0.2273, 0.7275, 0.4476], ["Ga", 0.5386, 0.9994, 0.4636], ["Ga", 0.7889, 0.3093, 0.4761], ["Ga", 0.5026, 0.5084, 0.4649], ["Ga", 0.73, 0.7156, 0.4536], ["P", 0.1367, 0.3727, 0.4109], ["P", 0.385, 0.1162, 0.4192], ["P", 0.1121, 0.8751, 0.4108], ["P", 0.3783, 0.6207, 0.4109], ["P", 0.6264, 0.3737, 0.419], ["P", 0.8661, 0.1457, 0.4094], ["P", 0.6325, 0.8695, 0.4115], ["P", 0.8784, 0.6114, 0.4111], ["Ga", 0.0021, 0.2534, 0.3653], ["Ga", 0.2529, 0.9999, 0.368], ["Ga", 0.9932, 0.7458, 0.3649], ["Ga", 0.2542, 0.4988, 0.3647], ["Ga", 0.5026, 0.2512, 0.3699], ["Ga", 0.7544, 0.0052, 0.3663], ["Ga", 0.5, 0.7508, 0.3658], ["Ga", 0.7441, 0.4911, 0.367], ["P", 0.125, 0.125, 0.3199], ["P", 0.375, 0.375, 0.3199], ["P", 0.125, 0.625, 0.3199], ["P", 0.375, 0.875, 0.3199], ["P", 0.625, 0.125, 0.3199], ["P", 0.875, 0.375, 0.3199], ["P", 0.625, 0.625, 0.3199], ["P", 0.875, 0.875, 0.3199], ["Ga", 0.0, 0.0, 0.2742], ["Ga", 0.25, 0.25, 0.2742], ["Ga", 0.0, 0.5, 0.2742], ["Ga", 0.25, 0.75, 0.2742], ["Ga", 0.5, 0.0, 0.2742], ["Ga", 0.75, 0.25, 0.2742], ["Ga", 0.5, 0.5, 0.2742], ["Ga", 0.75, 0.75, 0.2742], ["P", 0.125, 0.375, 0.2285], ["P", 0.375, 0.125, 0.2285], ["P", 0.125, 0.875, 0.2285], ["P", 0.375, 0.625, 0.2285], ["P", 0.625, 0.375, 0.2285], ["P", 0.875, 0.125, 0.2285], ["P", 0.625, 0.875, 0.2285], ["P", 0.875, 0.625, 0.2285], ["Ga", 0.0, 0.25, 0.1828], ["Ga", 0.25, 0.0, 0.1828], ["Ga", 0.0, 0.75, 0.1828], ["Ga", 0.25, 0.5, 0.1828], ["Ga", 0.5, 0.25, 0.1828], ["Ga", 0.75, 0.0, 0.1828], ["Ga", 0.5, 0.75, 0.1828], ["Ga", 0.75, 0.5, 0.1828], ["P", 0.125, 0.125, 0.1371], ["P", 0.375, 0.375, 0.1371], ["P", 0.125, 0.625, 0.1371], ["P", 0.375, 0.875, 0.1371], ["P", 0.625, 0.125, 0.1371], ["P", 0.875, 0.375, 0.1371], ["P", 0.625, 0.625, 0.1371], ["P", 0.875, 0.875, 0.1371], ["Ga", 0.0016, 0.0011, 0.0879], ["Ga", 0.2438, 0.255, 0.0906], ["Ga", 0.9947, 0.5052, 0.092], ["Ga", 0.2433, 0.7581, 0.0912], ["Ga", 0.5004, 0.9998, 0.0917], ["Ga", 0.7549, 0.2457, 0.0914], ["Ga", 0.4966, 0.5027, 0.0927], ["Ga", 0.7503, 0.748, 0.0904], ["P", 0.1099, 0.38, 0.046], ["P", 0.3803, 0.1343, 0.047], ["P", 0.1357, 0.8868, 0.0378], ["P", 0.3639, 0.6252, 0.0484], ["P", 0.6308, 0.3814, 0.0495], ["P", 0.8717, 0.1213, 0.0404], ["P", 0.6192, 0.8664, 0.0449], ["P", 0.8758, 0.6265, 0.0409], ["Ga", 0.9809, 0.2676, 0.9954], ["Ga", 0.2953, 0.0025, 0.9933], ["Ga", 0.015, 0.7446, 0.9969], ["Ga", 0.23, 0.5119, 0.0029], ["Ga", 0.5287, 0.2431, 0.0048], ["Ga", 0.7296, 0.9995, 0.9982], ["Ga", 0.47, 0.7593, 0.0021], ["Ga", 0.7567, 0.4846, 0.9981], ["O", 0.0574, 0.8337, 0.748], ["O", 0.4368, 0.9063, 0.6391], ["O", 0.8721, 0.3914, 0.7472], ["O", 0.4301, 0.9612, 0.7472], ["Hf", 0.1504, 0.7729, 0.6943], ["Hf", 0.5554, 0.5917, 0.6545], ["O", 0.4949, 0.9453, 0.8801], ["O", 0.4031, 0.2109, 0.8774], ["Hf", 0.7657, 0.401, 0.6319], ["O", 0.377, 0.808, 0.8262], ["O", 0.2222, 0.2782, 0.5167], ["Hf", 0.717, 0.569, 0.5432], ["O", 0.9875, 0.408, 0.8278], ["Hf", 0.498, 0.2641, 0.8234], ["O", 0.7535, 0.7287, 0.5873], ["O", 0.3217, 0.3087, 0.7135], ["Hf", 0.2488, 0.2758, 0.921], ["B", 0.7884, 0.0685, 0.5027], ["Hf", 0.2909, 0.409, 0.558], ["Hf", 0.3202, 0.1229, 0.7325], ["O", 0.9719, 0.0349, 0.6911], ["O", 0.6665, 0.5025, 0.9448], ["O", 0.5931, 0.4245, 0.8668], ["O", 0.4003, 0.8851, 0.9667], ["O", 0.0038, 0.6728, 0.5695], ["O", 0.7507, 0.5888, 0.6675], ["O", 0.4265, 0.5011, 0.6885], ["O", 0.8607, 0.7622, 0.706], ["Hf", 0.471, 0.4908, 0.9209], ["B", 0.0632, 0.8645, 0.605], ["O", 0.7849, 0.9792, 0.5767], ["O", 0.9465, 0.8714, 0.6232], ["O", 0.7368, 0.9675, 0.6715], ["O", 0.8039, 0.7882, 0.8857], ["O", 0.1145, 0.1634, 0.7332], ["O", 0.4011, 0.4711, 0.512], ["O", 0.0056, 0.1323, 0.5873], ["Hf", 0.7797, 0.142, 0.8272], ["O", 0.9846, 0.633, 0.767], ["O", 0.7054, 0.4119, 0.5134], ["O", 0.6492, 0.1836, 0.8828], ["O", 0.1101, 0.3065, 0.8767], ["O", 0.112, 0.2305, 0.961], ["O", 0.6586, 0.9125, 0.7505], ["Hf", 0.0334, 0.2378, 0.5345], ["O", 0.8399, 0.3496, 0.9701], ["Hf", 0.9001, 0.573, 0.7106], ["B", 0.0876, 0.0582, 0.7073], ["B", 0.1525, 0.6581, 0.9222], ["O", 0.1708, 0.4091, 0.7742], ["O", 0.9434, 0.795, 0.9458], ["O", 0.6079, 0.6308, 0.4867], ["O", 0.1295, 0.6282, 0.4873], ["O", 0.7775, 0.2242, 0.6261], ["Hf", 0.4526, 0.3129, 0.6666], ["O", 0.2659, 0.6139, 0.8088], ["O", 0.1335, 0.6324, 0.9693], ["O", 0.8674, 0.9644, 0.4948], ["Hf", 0.1761, 0.7194, 0.5502], ["Hf", 0.163, 0.4807, 0.8438], ["O", 0.041, 0.6331, 0.6698], ["O", 0.9324, 0.4322, 0.6619], ["O", 0.9801, 0.1937, 0.8239], ["O", 0.3275, 0.1105, 0.9453], ["Hf", 0.026, 0.5217, 0.6081], ["O", 0.5885, 0.1108, 0.8044], ["O", 0.1618, 0.8166, 0.626], ["Hf", 0.5045, 0.0984, 0.9168], ["Hf", 0.8692, 0.0722, 0.6245], ["B", 0.3761, 0.8612, 0.5255], ["Hf", 0.3272, 0.4971, 0.7465], ["O", 0.7659, 0.9283, 0.9447], ["O", 0.6177, 0.3861, 0.672], ["O", 0.0934, 0.1221, 0.4815], ["O", 0.071, 0.8851, 0.5586], ["O", 0.5995, 0.7667, 0.6774], ["O", 0.4539, 0.6575, 0.776], ["O", 0.3199, 0.4208, 0.9619], ["Hf", 0.5452, 0.9282, 0.8043], ["O", 0.0972, 0.374, 0.5772], ["O", 0.7214, 0.5214, 0.7769], ["O", 0.5326, 0.307, 0.9456], ["O", 0.9534, 0.377, 0.4913], ["O", 0.7197, 0.3096, 0.7993], ["O", 0.4414, 0.6923, 0.618], ["Hf", 0.8769, 0.8362, 0.551], ["O", 0.3477, 0.8292, 0.5697], ["O", 0.4693, 0.9297, 0.5132], ["O", 0.8862, 0.8234, 0.7923], ["O", 0.6204, 0.5117, 0.5974], ["B", 0.3594, 0.6982, 0.8045], ["O", 0.0975, 0.5869, 0.8915], ["Hf", 0.7174, 0.3387, 0.9137], ["O", 0.8595, 0.4846, 0.5803], ["B", 0.7687, 0.4053, 0.7758], ["O", 0.6455, 0.7634, 0.8292], ["O", 0.285, 0.8079, 0.4991], ["O", 0.6036, 0.1033, 0.9772], ["B", 0.7371, 0.8335, 0.8509], ["O", 0.6705, 0.0777, 0.4896], ["O", 0.4691, 0.1311, 0.687], ["B", 0.4136, 0.8115, 0.6113], ["Hf", 0.0219, 0.2976, 0.7706], ["O", 0.4684, 0.6628, 0.9503], ["O", 0.3819, 0.3329, 0.6072], ["O", 0.3596, 0.1855, 0.7905], ["B", 0.978, 0.7579, 0.7723], ["O", 0.2331, 0.7485, 0.9109], ["O", 0.4703, 0.6246, 0.8708], ["O", 0.8213, 0.7101, 0.5062], ["O", 0.217, 0.57, 0.5841], ["B", 0.8391, 0.839, 0.9267], ["Hf", 0.5455, 0.9492, 0.6925], ["Hf", 0.7676, 0.7877, 0.6504], ["O", 0.8692, 0.282, 0.8804], ["B", 0.9857, 0.2976, 0.8565], ["O", 0.3148, 0.4305, 0.8789], ["Hf", 0.4051, 0.7849, 0.899], ["Hf", 0.5776, 0.5707, 0.8171], ["O", 0.1906, 0.9867, 0.7011], ["Hf", 0.8433, 0.9358, 0.7399], ["O", 0.2594, 0.6559, 0.7183], ["O", 0.8483, 0.1777, 0.514], ["O", 0.4668, 0.4288, 0.7894], ["O", 0.8397, 0.0992, 0.7672], ["O", 0.7309, 0.9575, 0.8403]]}, "definitions": "The barrier for holes is the channel's valence edge less the insulator's, and that for electrons is the insulator's conduction edge less the channel's. By our own rule, the glass's valence edge passes over one filled level for every 20 anions, which in oxides usually puts it 0.2 to 0.7 eV under the highest, and with nitrogen can put it further. Its conduction edge passes over up to as many empty levels that are spread over fewer than ten atoms.", "run_times": ["r²SCAN and HSE06 on the channel's crystal in our DFT code (8 atoms): 15 s on 16 vCPUs (AMD EPYC).", "melt, quench and vibrations of the glass with PET-MAD, 6 runs (114 atoms): 2,538 to 2,713 s each on 4 vCPUs (AMD EPYC).", "r²SCAN relaxation of the glass in our DFT code, 6 runs (114 atoms): 170 to 969 s each on 16 vCPUs (AMD EPYC, Intel Xeon).", "levels of the glass in our DFT code, once with HSE06 and twice with dielectric-dependent PBE0, 6 runs (114 atoms): 505 to 909 s each on 16 vCPUs (AMD EPYC, Intel Xeon).", "melt and quench of the insulator on the channel with PET-MAD, 10 runs (214 atoms): 488 to 1,560 s each on 16 vCPUs (AMD EPYC, Intel Xeon).", "r²SCAN relaxation of the stack in our DFT code, 10 runs (214 atoms): 179 to 693 s each on 16 vCPUs (AMD EPYC, Intel Xeon)."]}